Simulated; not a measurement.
{"formula": "KLiSe", "space_group": "P4/nmm", "property": "band gap under pressure", "method": {"name": "r²SCAN, from cells of slightly less and more volume with the shape and atoms relaxed, at 0 K", "program": "dft", "known_error": "In our tests of r²SCAN on nine mostly stiff crystals without moments, the gap's dE/d ln V was on average 1.0 eV from the measured one and its dE/dP 7 meV per GPa, though a soft crystal's error per GPa can be many times that."}, "notes": ["The remaining notes are on the crystal's structure and ground state.", "The gap in r²SCAN is typically 20 to 30% too narrow, by our tests."], "caution": "The crystal's structure or ground state is in some doubt; see the notes after the results.", "values": {"gap_slope_with_pressure_meV_per_GPa": 160, "gap_slope_with_log_volume_eV": -4.24, "least_direct_gap_slope_with_log_volume_eV": -4.42, "hydrostatic_bulk_modulus_GPa": 26.4}, "structure": {"origin_choice": 2, "cell": {"a": 4.498, "c": 7.227}, "sites": [["K", "2c", 0.25, 0.25, 0.3387], ["Li", "2a", 0.75, 0.25, 0], ["Se", "2c", 0.25, 0.25, 0.8076]], "relaxed_in": "r²SCAN", "starting_structure": "a measured one from the Crystallography Open Database"}, "ground_state": {"method": "r²SCAN", "program": "dft", "energy_above_hull_meV_per_atom": 0, "band_gap_eV": 3.22, "magnetic_order": "none"}, "notes_on_the_results": {"notes": ["With 2% less and more volume (steps of 0.02 in ln V), and the shape and atoms relaxed, the pressure changes by +0.55 and −0.50 GPa, which is a bulk modulus of 26.4 GPa. Each 1% of volume changes a by 0.30% and c by 0.39%.", "The r²SCAN gap changes by +86 meV when squeezed and by −84 meV when stretched, so dE/d ln V is −4.24 eV and dE/dP is 160.4 meV per GPa.", "The least direct gap changes by +90 meV when squeezed and by −87 meV when stretched, so its dE/d ln V is −4.42 eV and its dE/dP is 167.4 meV per GPa.", "The remaining notes are on the crystal's structure and ground state.", "Learned potentials relaxed some other structures of this formula and put them higher, and DFT didn't calculate them, so one may still be lower."]}, "run_times": {"this_property": ["r²SCAN relaxation in a fixed cell, 5 runs (6 atoms, 294 k-points): from 11 s (1 step) to 17 s (4 steps) on 4 vCPUs (AMD EPYC), summing to 67 s.", "r²SCAN single point with band energies, 3 runs (6 atoms, 64 k-points, bands at 25 k-points): 9 to 10 s each on 4 vCPUs (AMD EPYC), summing to 29 s.", "Together these used 6.4 vCPU-minutes."]}}